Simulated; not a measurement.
{"material": "amorphous Si₄₀La₃₇Al₂₃ oxide", "nominal_atomic_percent": {"Al": 8.52, "La": 13.7, "O": 62.96, "Si": 14.81}, "how_its_cells_were_made": "The learned potential PET-MAD-S 1.6 cooled 6 melts of about 99 atoms (starting temperature 3900 to 4400 K) at 85 to 96 K/ps, with its pressure corrected to DFT's, to 45% of their starting temperature, and then to 300 K in a few ps. VASP, in r²SCAN+rVV10 without spin, then relaxed each glass's atoms and volume at 0 K. Springs kept the hot anions from pairing. So fast a quench leaves more disorder than a real glass has, and the composition may really crystallise or unmix.", "cell": "Number 2 of 6. One cell's values scatter about the glass's.", "atoms_in_the_cell": {"Al": 9, "La": 13, "O": 63, "Si": 15}, "structure": {"method": "A learned potential's quench, last relaxed in r²SCAN+rVV10 by our DFT code.", "cubic_cell_side_angstrom": 11.219, "positions_angstrom": {"Al": [[0.89, 1.51, 6.37], [4.67, 4.66, 9.96], [3.59, 0.75, 6.35], [9.35, 10.95, 6.86], [4.92, 9.66, 9.53], [9.96, 4.18, 9.24], [7.37, 0.53, 9.0], [5.31, 2.99, 7.3], [2.1, 5.71, 0.35]], "La": [[2.19, 2.74, 9.48], [11.17, 8.81, 0.8], [8.05, 7.93, 6.19], [3.06, 7.72, 3.33], [7.83, 6.73, 10.96], [8.24, 3.56, 3.4], [6.73, 0.31, 5.21], [3.33, 0.4, 2.31], [4.79, 4.59, 1.92], [0.86, 3.63, 3.54], [1.35, 10.06, 8.01], [10.17, 1.54, 11.16], [3.19, 5.61, 6.62]], "O": [[0.57, 7.23, 2.42], [7.7, 6.99, 4.14], [0.71, 9.03, 5.69], [3.23, 4.46, 10.94], [3.63, 10.25, 6.81], [4.36, 3.67, 8.59], [7.65, 2.24, 0.85], [8.91, 0.03, 9.83], [11.18, 3.18, 10.02], [5.92, 9.31, 5.84], [6.2, 10.58, 8.92], [5.37, 8.92, 11.05], [10.15, 7.08, 6.03], [1.03, 7.41, 7.67], [1.21, 1.36, 2.67], [5.18, 1.29, 6.96], [2.01, 10.1, 0.7], [6.94, 2.07, 9.6], [3.63, 7.86, 5.79], [9.85, 6.63, 0.86], [8.54, 10.24, 5.52], [1.94, 9.79, 3.43], [4.81, 8.38, 8.17], [7.29, 7.27, 8.59], [7.37, 1.14, 3.15], [11.03, 9.46, 9.7], [0.69, 2.98, 5.59], [6.01, 4.12, 10.98], [1.45, 6.43, 5.17], [6.65, 10.83, 1.12], [9.52, 3.29, 7.82], [3.28, 3.58, 3.5], [8.57, 2.46, 5.38], [5.13, 6.3, 9.72], [10.47, 5.83, 9.06], [5.17, 6.59, 3.31], [7.09, 5.56, 1.95], [10.07, 2.11, 2.65], [1.75, 5.03, 8.42], [5.2, 1.81, 1.73], [5.42, 6.14, 7.03], [8.14, 1.01, 7.41], [4.24, 3.58, 5.96], [10.17, 5.02, 3.05], [1.79, 0.22, 5.46], [10.55, 11.04, 1.48], [10.86, 10.99, 4.1], [3.14, 1.19, 0.01], [1.39, 6.82, 10.34], [4.15, 1.31, 4.63], [8.58, 4.07, 10.41], [0.75, 4.94, 1.21], [3.18, 6.3, 1.56], [3.24, 10.26, 9.58], [8.82, 8.76, 10.69], [6.85, 8.15, 1.82], [9.15, 9.56, 7.94], [10.93, 0.41, 7.08], [6.95, 3.47, 7.2], [2.34, 1.48, 7.44], [1.07, 0.51, 9.92], [4.67, 9.59, 2.38], [5.85, 3.43, 3.91]], "Si": [[5.74, 6.94, 8.36], [1.02, 10.26, 4.63], [8.33, 2.69, 6.96], [10.93, 0.73, 2.77], [5.86, 9.38, 1.3], [4.43, 2.95, 4.48], [7.26, 3.14, 10.72], [0.8, 6.26, 8.91], [6.64, 1.14, 1.72], [10.86, 5.96, 1.92], [4.53, 8.94, 6.54], [9.43, 9.68, 9.54], [6.72, 6.86, 2.92], [2.36, 11.1, 10.72], [0.46, 7.38, 6.03]]}}, "density": {"method": "The volume that VASP's r²SCAN+rVV10 gave after the learned potential's quench.", "known_error": "It was 4% from the measured density (root mean square) in 45 oxide glasses and dense films.", "g_per_cm3": 4.09}, "thermal_conductivity": {"method": "Calculated by the harmonic theory of Allen and Feldman, in r²SCAN+rVV10 without spin, by our plane-wave PAW DFT code. That relaxed the cell's atoms again at its volume, to 0.003 eV/Å, and found its force constants by perturbation theory, at 500 eV and Γ. They were interpolated to 4×4×4 wavevectors, with the long-ranged forces of the Born charges. A mode's diffusivity sums its couplings to the others by the heat flux, and we gave that sum's delta function a Gaussian's standard deviation of 1.3 meV, which is four spacings of the lower half of the modes. The modes have Bose–Einstein statistics, and the structure is frozen at every temperature. Anharmonicity, the long free paths of sound waves, any electrons' heat and a film's interfaces are left out.", "known_error": "It usually reads low, and it failed its check on films. For about 55 bulk oxide glasses at room temperature, it gave a median 0.8 of the measured value, and 0.65 to 1.1 for eight in ten. About a quarter of those were measured as diffusivities, which we multiplied by our own heat capacities. For 19 oxide and nitride films the median was 0.8 too, but that range was 0.5 to 1.6, and it predicted the changes between one laboratory's films no better than assuming none. In–Zn and In–Ga–Zn oxides read 0.45 to 0.75, and no oxide of Hf or Zr could be checked. Other temperatures are nearly unchecked, and the cold values can be much lower still, as Si₃N₄'s was at 100 K.", "at_300_k_w_per_m_k": 0.63, "along_x_y_and_z_at_300_k_w_per_m_k": [0.653, 0.62, 0.619], "by_temperature_w_per_m_k": {"100 K": 0.342, "150 K": 0.454, "200 K": 0.533, "250 K": 0.589, "300 K": 0.63, "400 K": 0.686, "500 K": 0.719, "600 K": 0.74}}, "dielectric_response": {"method": "Perturbation theory in r²SCAN+rVV10 by our DFT code, on a shifted 2×2×2 mesh, with the ions' part from the harmonic modes at Γ. One soft mode can dominate that part in a cell.", "known_error": "These weren't themselves checked against measurements. In 356 oxide cells both constants were a median 2% above those of a method in VASP, whose static constant erred by about 25% against measured oxides. That one was 1.6 to 1.8 times too high for five of nine films with much La or Zr, and only 0.4 to 0.6 of the four highest measured constants, those of Nb₂O₅, SrTa₂O₆, LaLuO₃ and a bismuth borate.", "electronic_dielectric_constant": 3.02, "static_dielectric_constant": 10.8, "mean_born_charges_e": {"Al": 2.71, "La": 3.98, "O": -1.96, "Si": 3.14}}, "run_times": ["r²SCAN+rVV10 relaxation, perturbation theory with a field and Allen–Feldman sums in our DFT code (100 atoms): 410 s on 16 vCPUs (AMD EPYC)."]}